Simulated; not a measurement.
{"series": "Al(CH2CHCH2)I2* → AlI2* + CH2CHCH2*, on the clean faces of conductors", "what_changes": "the face", "about": "These values are gathered from the members' own records, and the series may have further members that aren't given here. A pair of members is compared in the methods that have both. The methods disagree on it if two put it in opposite orders, each by more than any stated margin, and it's otherwise too close to tell if one is within that margin. Signs are counted likewise. A percentage is null where the mean size is within the margin. Agreement between methods doesn't show that they're right.", "quantities": [{"quantity": "the reaction's energy, in eV"}, {"quantity": "the barrier, as the rise from the reactants to the highest of them, the top and the products, in eV", "methods_and_checks": ["Plane-wave PAW DFT. rev-vdW-DF2 made the structures and vibrations, from starts that learned potentials proposed, and r²SCAN+rVV10, optB88-vdW and RPBE are single points on those structures. optB88-vdW is close kin to rev-vdW-DF2, so their agreement shows little, and RPBE has no dispersion, so it binds large fragments too weakly. A star marks what is adsorbed. Each fragment is alone in its cell on a clean face, where a film that grows is crowded and rough. Energies are electronic, with no zero-point energy unless they say so. Against 15 barriers of small molecules on Ru, Rh, Ir and NiAl, derived from measurements (three are those of functionals that match molecular beams, one of them RPBE), the mean absolute error was 0.41 eV (46% of the mean size) in rev-vdW-DF2, 0.50 (55%) in r²SCAN+rVV10, 0.35 (39%) in optB88-vdW and 0.16 (18%) in RPBE. On average rev-vdW-DF2 put the 7 from the gas 0.56 eV (77%) too low, the 5 splittings on the surface 0.29 eV (31%) too low and the 3 recombinations 0.28 eV (22%) too high. In rev-vdW-DF2, 29 differences between them of over 0.2 eV (0.87 on average) were 58% off, and 86% had the right sign. So rev-vdW-DF2 missed our pass mark (0.2 eV and 25%, with differences under 50% off and 85% right in sign). RPBE met it. Trends between faces are barely tested. No measured case had a halogen, a precursor or a large ligand, or was on Mo or a silicide. In all 26 whole reactions that were checked against tabulated enthalpies (of metal halides, carbonyls and RuO₄), all four methods put the way from the gaseous precursor to the film too far uphill, by a mean 1.6 to 1.9 eV a molecule (47% to 57% of the mean size). Their spread doesn't show this error, and how it's shared among the steps is unknown."], "members": [{"member": "CoAl(110)", "note": "On the lowest proposed path DFT couldn't converge this step's saddle, so the barrier is only an estimate, which may be too high or too low. AlI2* is 0.52 eV higher in rev-vdW-DF2 in the lowest pose found with no bond past the usual limit.", "rev-vdW-DF2": 0.66, "r²SCAN+rVV10": 0.85, "optB88-vdW": 0.6, "RPBE": 0.49}, {"member": "IrAl(110)", "rev-vdW-DF2": 1.0, "r²SCAN+rVV10": 1.14, "optB88-vdW": 0.88, "RPBE": 0.65}, {"member": "NiAl(100)", "rev-vdW-DF2": 0.41, "r²SCAN+rVV10": 0.41, "optB88-vdW": 0.44, "RPBE": 0.32}, {"member": "Ni₂Al₃(10-11)", "rev-vdW-DF2": 0.74, "r²SCAN+rVV10": 0.76, "optB88-vdW": 0.75, "RPBE": 0.73}, {"member": "RhAl(110)", "note": "AlI2* has a pose 0.26 eV lower in rev-vdW-DF2 that counts as broken, though its Al–I distance is only 3.53 Å, so its energy depends on where a bond is taken to end.", "rev-vdW-DF2": 1.15, "r²SCAN+rVV10": 1.3, "optB88-vdW": 1.08, "RPBE": 0.87}]}]}